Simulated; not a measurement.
{"formula": "Ce15B8N25", "space_group": "R-3c", "property": "the band gap in LAK, TASK, mTASK or HLE17, semilocal stand-ins for a hybrid", "method": {"name": "a meta-GGA made for gaps, starting from the crystal as relaxed in r²SCAN", "program": "VASP 6.6.1", "settings": {"functional": "LAK"}, "run_in": "LAK", "in_general": "Each meta-GGA is self-consistent on the ground state's structure and magnetic order, without spin–orbit coupling. Against measured gaps, our mean signed errors for s–p semiconductors and for insulators over 4.5 eV were: TASK +0.1 and −0.5 eV, mTASK +0.4 and +0.5, LAK −0.2 and −2.4, HLE17 −0.3 and −1.7, and r²SCAN −0.6 and −2.5. All were low for oxides with empty d shells, and TASK averaged −0.7 in oxides and fluorides. VASP gives the levels, and our own scripts find the band edges. Any check in GPAW calls Libxc through a wrapper of our own for LAK and HLE17, and makes some of its PAW files afresh.", "caveats": ["In an insulator, potentials of this kind put the f levels of Ce too near the Fermi level. So a real gap that involves them usually comes out too small, and is often missing where the shell holds electrons."]}, "notes": ["In an insulator, potentials of this kind put the f levels of Ce too near the Fermi level. So a real gap that involves them usually comes out too small, and is often missing where the shell holds electrons."], "values": {"band_gap_in_LAK_in_eV": 0, "excess_of_the_least_direct_gap_over_the_band_gap_in_LAK_in_eV": null}, "structure": {"cell": {"a": 14.226, "c": 20.911}, "sites": [["Ce", "18e", 0.1501, 0, 0.25], ["Ce", "36f", 0.0019, 0.2612, 0.8376], ["Ce", "36f", 0.0182, 0.1605, 0.0705], ["B", "12c", 0, 0, 0.1653], ["B", "36f", 0.0257, 0.4637, 0.6266], ["N", "6b", 0, 0, 0], ["N", "36f", -0.0006, 0.2074, 0.9541], ["N", "36f", 0.0083, 0.4834, 0.4218], ["N", "36f", 0.0191, 0.1096, 0.8328], ["N", "36f", 0.0488, 0.4549, 0.8216]], "relaxed_in": "r²SCAN", "starting_structure": "a measured one from the Crystallography Open Database"}, "notes_on_the_results": {"notes": ["Band gap in LAK, by VASP, on the structure and in the magnetic order that r²SCAN gave: none, or under 0.05 eV, as the valence and conduction bands touch or nearly do. It is a half-metal, with a gap of 1.43 eV in the minority spin. It keeps the ground state's symmetry and order of moments, so a gapped state with the orbitals or the charges ordered otherwise would be missed.", "Band gap in r²SCAN itself, by our DFT code in the ground state: none, or under 0.05 eV, as the valence and conduction bands touch or nearly do.", "Moments within atomic spheres in LAK: Ce 0.53 to 0.65 μB (r²SCAN has 0.49 to 0.61)."]}, "run_times": {"this_calculation": ["VASP, LAK ground state and band-edge search, including its r²SCAN start (96 atoms, 3×3×3 k-mesh, spin-polarised): 13 h on 60 vCPUs (AMD EPYC)."]}}